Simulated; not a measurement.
{"film": "amorphous InGaZnO₄ of low density (4.75 g/cm³)", "defect": "an oxygen vacancy", "method": "Plane-wave PAW DFT in VASP 6.6.1, with the potentials In_d, Ga_d_GW, Zn, O and H, at 450 eV, in a periodic amorphous cell of about 72 metal atoms, made self-consistent at the one k-point (¼, ¼, ¼). Each run begins with a rough one in PBEsol, which in a charged cell gives a BRMIX warning, as it starts from neutral atoms. Every run is a single point at a structure that r²SCAN relaxed in our DFT code, in a cell that a learned potential had quenched. A defect's structure is a minimum from a search about one site. It needn't be the lowest there, nor its charge the stable one. The cell has one defect for about 100 O, and a uniform background cancels any charge. Its O are matched to the perfect film's by the least movement, which also names any vacant site, and a distance from the defect is from the nearest of that site and its H. r²SCAN and LAK are meta-GGAs, and HSE06 is a screened hybrid. A quadrupole coupling, as NMR sees it, is C_Q = eQV_zz/h, where V_zz is the largest principal value in size of the electric field gradient at the nucleus, with the atoms at rest and no spin. η is that tensor's asymmetry, from 0 to 1, and near 1 the sign of C_Q means little. Q is 2.85783 for ²H, −25.58 for ¹⁷O, 772 for ¹¹⁵In, 107 for ⁷¹Ga and 122 for ⁶⁷Zn, in mb (Pyykkö, Mol. Phys. 116, 1328, 2018), the last good to 8%. The cores are frozen, so their polarisation is left out. The atoms described are any H, any hydroxyl's O, the nearest metal to any H on metal and, where electrons are trapped, the nearby metal or pair of metals whose spheres gain most s electrons in r²SCAN. Beside an H, those must also match the metals that hold the electrons in our DFT code. If that leaves no O or no metal, the most changed one is added, which is that within 4 Å whose 1s level the defect moves most, up or down. In, Ga and Zn count as bonded to O within 2.65, 2.35 and 2.5 Å, and to H within 2.45, 2.2 and 2.25, and H to O within 1.3.", "film's_making": "The film is modelled by 8 cubic, periodic and stoichiometric cells of 168 atoms, with no surface and no hydrogen of their own. A learned potential cooled each from a melt, at 10 K/ps from 1,900 to 700 K, in a swollen box that it then released, which left it less dense, with wider voids. r²SCAN relaxed the cells to zero pressure, though a cube keeps a shear stress of about 1 GPa, and aged them: it put a vacancy (neutral, and +2) or a proton at each O, or a hydride beside each metal atom, relaxed, undid that and relaxed again, and kept any form that was over 0.04 eV lower with no O–O or metal–metal bond. A wider search can still find lower ones. A sputtered or ALD film isn't made so, and its structure may differ.", "known_errors": "Against PySCF's r²SCAN with all electrons in 11 small molecules, the gradients at In, Ga and Zn were on average 10 to 12% too small with the usual potentials, and 2 to 4% with semicore ones, which free the next s and p shells. With either they were about 4% too small at O, and 3% too large at H. In four cells of amorphous InGaZnO₄, semicore potentials raised In's by 10%, Ga's by 9% and Zn's by 4%. No value here is corrected for that. In five defects' cells with the usual potentials, a cutoff of 600 eV or four k-points moved an element's in r²SCAN by under 1% on average. No larger cell was tried, and no second code has repeated a film.", "lab_check": "Against seven measured couplings of Zn, Ga and O in crystalline oxides and hydroxides, r²SCAN's median miss was 20%, which misses our bar of 15%, LAK's 20% and HSE06's 18%. r²SCAN's were 20 to 26% too small at three Ga, 43% at the one Zn, and up to 17% too large at three O. With semicore potentials, which we tried afterwards, its median miss was 18%. We found none at In or H, or in a film.", "series": "Quadrupole couplings: oxygen vacancies in amorphous InGaZnO₄ of low density (4.75 g/cm³)", "cell": {"name": "cell 4, site 97", "atoms_with_no_defect": "In24 Ga24 Zn24 O96", "side_Å": 13.71, "film's_density_g/cm³": 4.75}, "charge": "+2", "metals_about_the_vacant_site_in_the_perfect_film": "In2Zn", "atoms_within_4_Å_of_the_defect_or_described_below,_by_their_numbers_in_this_cell,_xyz_in_Å": "the vacant site: 0.00 0.00 0.00; O 76: -2.20 -0.80 0.59; Zn 71: 1.24 -0.18 2.08; Zn 55: -1.08 -2.00 1.66; In 13: -2.21 -1.12 -1.44; O 131: 0.85 -2.01 1.87; O 89: 2.65 0.87 1.59; O 74: -0.64 -2.30 -2.26; O 94: -2.37 0.52 -2.53; O 127: 3.15 -1.70 -0.21; Ga 42: -3.27 -0.31 2.03; O 137: 0.67 0.14 3.85; Zn 50: 2.32 -3.06 0.93; O 145: -2.02 -1.14 3.25", "about_this_form": ["The film doesn't go back once this defect is undone, so its changes include a lasting rearrangement."], "nuclei": [{"nucleus": "¹⁷O of atom 89", "is": "the most changed O within 4 Å", "neighbours_(and_how_many_O_each_metal_has)": "Zn at 1.83 Å (3 O), Ga at 1.88 Å (4 O), In at 2.08 Å (4 O)", "from_the_defect_Å": 3.21, "in_the_perfect_film": "Ga at 1.83 Å (4 O), Zn at 1.94 Å (4 O), In at 2.08 Å (4 O)", "moved_from_there_Å": 0.81, "in_the_perfect_film_in_r²SCAN": {"C_Q_MHz": -4.73, "η": 0.72}, "C_Q_MHz": {"r²SCAN": 4.87, "LAK": 4.56, "HSE06": 5.01}, "η": {"r²SCAN": 0.17, "LAK": 0.17, "HSE06": 0.19}}, {"nucleus": "⁶⁷Zn of atom 71", "is": "the most changed metal within 4 Å", "neighbours": "O at 1.83, 1.88 and 1.88 Å; nearest metal Zn at 2.95 Å", "from_the_defect_Å": 2.43, "in_the_perfect_film": "O at 1.90, 1.94, 2.05 and 2.06 Å; nearest metal Zn at 2.77 Å", "moved_from_there_Å": 0.7, "in_the_perfect_film_in_r²SCAN": {"C_Q_MHz": 35.3, "η": 0.34}, "C_Q_MHz": {"r²SCAN": 54.5, "LAK": 55.3, "HSE06": 55.3}, "η": {"r²SCAN": 0.33, "LAK": 0.32, "HSE06": 0.36}}], "other_atoms_within_4_Å": {"columns": "the atom (and its neighbours), its distance from the defect in Å, C_Q in MHz in the perfect film in r²SCAN, the same here in r²SCAN, LAK and HSE06, and η here in r²SCAN", "rows": ["O 76 (InGaZn, was InGa2Zn) 2.42 3.94 5.47 5.08 5.63 0.98", "Zn 55 (4 O) 2.81 38.1 25.0 25.4 25.1 0.30", "In 13 (4 O, was 5 O) 2.86 -244 249 245 265 0.95", "O 131 (Zn4) 2.87 -2.43 2.09 1.98 2.13 0.95", "O 74 (In2Ga) 3.28 6.06 5.76 5.24 6.05 0.42", "O 94 (InZn2) 3.51 5.52 4.78 4.31 4.97 0.69", "O 127 (InGaZn) 3.59 5.56 6.14 5.61 6.35 0.50", "Ga 42 (4 O) 3.86 15.5 23.1 23.2 23.9 0.48", "O 137 (GaZn2) 3.91 4.68 4.15 3.92 4.20 0.51", "Zn 50 (4 O) 3.95 11.7 12.7 13.0 13.1 0.92", "O 145 (Ga2Zn) 3.99 4.22 3.75 3.50 3.88 0.94"]}, "run_times": ["r²SCAN ground state, with core levels and field gradients, in VASP, 2 runs (167 to 168 atoms): 566 to 698 s each on 16 vCPUs (Intel Xeon).", "LAK ground state, with core levels and field gradients, in VASP (167 atoms): 713 s on 16 vCPUs (AMD EPYC).", "HSE06 ground state, with core levels and field gradients, in VASP (167 atoms): 2,976 s on 16 vCPUs (AMD EPYC)."]}